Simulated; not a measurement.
{"formula": "Y3RhPt2", "space_group": "Cmmm", "property": "electric field gradients and quadrupole couplings", "method": {"name": "r²SCAN", "program": "dft", "known_error": "In our tests on 74 crystals, 83 quadrupole couplings of various elements lay typically 10% from the measured ones, and within 25% four times in five, though small ones can be far off."}, "notes": ["Spin–orbit coupling is left out, which can move the gradients at and beside Pt. In our tests it moved some heavy elements' by next to nothing, and Bi's in Bi₂Se₃ by over half."], "caution": "Some of these results are doubtful; see the notes after them.", "values": {"sites": null}, "structure": {"cell": {"a": 4.892, "b": 14.68, "c": 6.928}, "sites": [["Y", "4k", 0, 0, 0.2482], ["Y", "8n", 0, 0.3324, 0.2475], ["Rh", "4i", 0, 0.1691, 0], ["Pt", "2b", 0.5, 0, 0], ["Pt", "2c", 0.5, 0, 0.5], ["Pt", "4j", 0, 0.1654, 0.5]], "relaxed_in": "r²SCAN", "starting_structure": "a calculated one from the Alexandria database"}, "ground_state": {"method": "r²SCAN", "program": "dft", "energy_above_hull_meV_per_atom": 51, "magnetic_order": "none"}, "notes_on_the_results": {"notes": ["The gradients are for atoms at rest. Vzz is the tensor's principal value of largest size, in 10²¹ V/m², and η its asymmetry. A site's number counts its element's sites in the structure's order. None is given as a value, since a gradient at Pt didn't settle.", "The gradient at Pt1 didn't settle, since its Vzz of about +1.95 changes by 1.61 on a coarser mesh of k-points.", "The gradient at Pt2 didn't settle, since its Vzz of about −1.13 changes by 2.07 on a coarser mesh of k-points.", "At Pt3, Vzz = −5.13 along c and η = 0.05. A coarser mesh of k-points changes it by 22%.", "By Löwdin's projections, Pt3's d orbitals hold 9.05 electrons, and dxy + dx²−y² − (dxz + dyz)/2 − dz² is +0.02, with z along the axis of Vzz. These counts move charge from anions to cations, so they compare only between sites with like neighbours, and to about 0.03 electron. A positive imbalance makes Vzz more positive, but uneven p orbitals, which aren't counted, often outweigh it.", "Vzz at other sites: Y1 +0.30, Y2 −0.18, Rh +0.21. Vzz at Y and Rh is unsure, since it changes much with the k-points.", "At another element's site that isn't called unsure, a coarser mesh of k-points may change the gradient by up to a quarter, or by 0.04 × 10²¹ V/m² where it is small."]}, "run_times": {"this_property": ["r²SCAN single point with electric field gradients, 2 runs (12 atoms, 800 eV cutoff): 21 s (360 k-points) and 38 s (756 k-points) on 16 vCPUs (AMD EPYC).", "r²SCAN single point (12 atoms, 360 k-points): 17 s on 16 vCPUs (AMD EPYC).", "Together these used 20 vCPU-minutes."]}}